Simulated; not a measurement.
{"formula": "Bi3InO7", "space_group": "C222_1", "property": "a calculation that gave no result", "of": {"calculation": "the study of a defect", "settings": {"put": "vacancy", "on": "O", "light": true}}, "method": {"name": "the study of a defect, for the crystal as relaxed in r²SCAN", "program": "dft"}, "notes": ["The remaining notes are on the crystal's structure and ground state.", "The gap of an oxide of Zn, Cd, In or tetravalent Sn in r²SCAN is often half the real one."], "structure": {"cell": {"a": 7.806, "b": 10.663, "c": 7.648}, "sites": [["Bi", "4a", 0.0421, 0, 0], ["Bi", "8c", 0.231, 0.2653, 0.765], ["In", "4a", 0.5083, 0, 0], ["O", "4b", 0, 0.1488, 0.25], ["O", "4b", 0, 0.5913, 0.25], ["O", "4b", 0, 0.8502, 0.25], ["O", "8c", 0.1988, 0.357, 0.04], ["O", "8c", 0.2182, 0.3849, 0.4471]], "relaxed_in": "r²SCAN", "starting_structure": "a calculated one from the Alexandria database"}, "ground_state": {"method": "r²SCAN", "program": "dft", "energy_above_hull_meV_per_atom": 87, "magnetic_order": "none"}, "notes_on_the_results": {"notes": ["Across so narrow a gap the permittivity is found on a coarse k-mesh, and there a polar vibration is imaginary, at 480i cm⁻¹. Either the crystal would distort or that mesh is too coarse.", "The remaining notes are on the crystal's structure and ground state.", "The crystal lies 87 meV per atom above another structure of this formula, one from our own calculations in space group Ima2."]}, "run_times": {"this_calculation": ["r²SCAN single point (22 atoms, 36 k-points): 17 s on 4 vCPUs (AMD EPYC).", "HSE06 single point with band energies, 4 runs (22 atoms, 48 k-points): from 3.8 min (bands at 5 k-points) to 11 min (bands at 19 k-points) on 16 vCPUs (AMD EPYC), summing to 34 min.", "r²SCAN single point with band energies (22 atoms, 64 k-points, bands at 4 k-points): 26 s on 4 vCPUs (AMD EPYC).", "r²SCAN DFPT permittivity and Born charges with their ground state (22 atoms, 36 k-points): 5.9 min on 16 vCPUs (AMD EPYC).", "r²SCAN DFPT Γ-point phonons with their ground state (22 atoms, 36 k-points): 91 min on 16 vCPUs (AMD EPYC).", "Together these used 35 vCPU-hours."]}}